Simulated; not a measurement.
{"formula": "SrAgAl3", "space_group": "I4mm", "property": "relaxed structure and formation energy", "method": {"name": "r²SCAN", "program": "dft", "known_error": "On alloys and other crystals with few anions or none in our tests, it missed measured formation enthalpies by 0.05 eV per atom and volumes by 1.5% on average. Its competing phases and elements may have used one too. Put on one zero, their energies agreed within 0.13 meV per atom in nine of ten, but about one magnetic run in fifty ended in another state."}, "notes": ["A learned potential took the relaxation's first steps, and DFT finished it. No distortion of lower symmetry was looked for, except any that an order of spins or orbitals brings, so the crystal may be unstable against one.", "The hull is built from a list of measured and predicted phases of these elements, in the same method. Most of those were relaxed by a learned potential and then loosely by DFT, which in a few left the potential's cell as it was.", "In our tests the cohesive energies of 22 transition metals missed by 0.4 eV per atom on average, and a compound carries its elements' errors in proportion.", "The states at the Fermi level are averaged over about 0.1 eV.", "A label such as Al1 counts that element's sites, in the structure's order.", "The formation energy is relative to fcc Sr (ferromagnetic in r²SCAN, unlike the real metal; the moments lower it by about 8 meV per atom), fcc Ag and fcc Al.", "Our list of phases has no other structure of this formula, so none was compared.", "The relaxed crystal is itself among the listed phases, one from the Materials Project."], "structure": {"cell": {"a": 4.326, "c": 11.644}, "sites": [["Sr", "2a", 0, 0, 0], ["Ag", "2a", 0, 0, 0.3854], ["Al", "2a", 0, 0, 0.6129], ["Al", "4b", 0, 0.5, 0.2515]], "relaxed_in": "r²SCAN", "before_relaxation": {"source": "a calculated one from the Materials Project", "space_group": "I4mm", "cell": {"a": 4.311, "c": 11.681}, "sites": [["Sr", "2a", 0, 0, 0], ["Ag", "2a", 0, 0, 0.3843], ["Al", "2a", 0, 0, 0.6116], ["Al", "4b", 0, 0.5, 0.25]]}}, "values": {"formation_energy_eV_per_atom": -0.3, "energy_above_hull_meV_per_atom": 0, "cohesive_energy_eV_per_atom": 3.39, "band_gap_eV": 0.0, "states_at_fermi_level_per_eV_per_atom": 0.34, "unenhanced_sommerfeld_coefficient_mJ_per_K2_per_mol_of_atoms": 0.8, "density_g_per_cm3": 4.21, "volume_Å3_per_atom": 21.79, "magnetic_order": "none", "dimensions_of_bonding": 3, "is_polar": true, "nearest_neighbours_Å": {"Ag–Al": 2.65, "Sr–Al": 3.33}, "neighbours": {"Sr": "12 Al (4 at 3.33, 4 at 3.61 and 4 at 3.64 Å) and 4 Ag at 3.34 Å", "Ag": "5 Al (1 at 2.65 and 4 at 2.67 Å) and 4 Sr at 3.34 Å", "Al1": "1 Ag at 2.65 Å, 4 Al at 2.70 Å and 4 Sr at 3.33 Å", "Al2": "2 Ag at 2.67 Å, 6 Al (2 at 2.70 and 4 at 3.06 Å) and 4 Sr (2 at 3.61 and 2 at 3.64 Å) [distorted cuboctahedron]"}, "lowest_mixture_of_other_formulas": [{"formula": "SrAg2Al3", "space_group": "P6/mmm", "share_of_atoms": 0.48, "formation_energy_eV_per_atom": -0.302, "structure_is_from": "Alexandria"}, {"formula": "Sr2AgAl7", "space_group": "P4mm", "share_of_atoms": 0.4, "formation_energy_eV_per_atom": -0.29, "structure_is_by_analogy": true}, {"formula": "SrAl2", "space_group": "Imma", "share_of_atoms": 0.12, "formation_energy_eV_per_atom": -0.3, "structure_is_from": "the Materials Project"}], "energy_above_that_mixture_meV_per_atom": -4}, "notes_on_the_results": {"notes": ["No moments survive from a start with parallel spins."]}, "run_times": {"relaxation_and_ground_state": ["The learned potential PET-MAD, first guess at the structure, which DFT may not use (5 atoms): 10 s on 4 vCPUs (Intel Xeon).", "r²SCAN single point, 4 runs (5 atoms): from 6 s (288 k-points, light settings) to 9 s (288 k-points, spin-polarised, light settings) on 4 vCPUs (AMD EPYC), summing to 31 s.", "r²SCAN relaxation (5 atoms, 400 k-points, 6 steps): 17 s on 4 vCPUs (AMD EPYC).", "r²SCAN single point with band energies (5 atoms, 400 k-points, bands at 184 k-points): 20 s on 4 vCPUs (AMD EPYC).", "Together these used 5.2 vCPU-minutes."]}}